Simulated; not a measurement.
{"property": "core-level binding energies and their shifts (XPS)", "surface": "bare α-Al₂O₃(0001)", "species": "SiMe3(NHSiMe3) (hexamethyldisilazane), adsorbed whole. Its N is bonded to 1 Al of the surface.", "structure_from": "r²SCAN+rVV10 in our DFT code relaxed it, after a search with a learned potential. It's the lowest structure found in which the adsorbate stays whole, and its reactions, which may lead lower, weren't searched for. In that functional it lies at -1.92 eV from the clean slab and the free adsorbate.", "series": ["Core levels after adsorption of trimethylsilyl compounds, Me3SiX, on bare α-Al₂O₃(0001), changing the group X", "Core levels after adsorption of SiMe3(NHSiMe3) on bare oxides, changing the oxide", "Core levels after adsorption of SiMe3(NHSiMe3) on α-Al₂O₃(0001), changing how the surface is ended"], "slab": "The slab was cut from the bulk crystal, with 4 Al–O₃–Al layers, of which the lowest is held. Its back is bare and relaxed. Here its cell has 56 Al, 84 O, 2 Si, 6 C, 19 H and N in all, on 1.37 nm², which makes 0.73 of the added species per nm².", "definition": "A binding energy is the energy that takes one electron out of that atom's core shell, with the other electrons relaxed and the nuclei held, as in the main line of an X-ray photoelectron spectrum (XPS). It counts from the clean face's vacuum level, with the substrate's own lines held where they are on the clean face, as spectra are aligned in practice. A measured spectrum counts from the sample's Fermi level, and so lies several eV lower, so it's the distances between the lines here, the substrate's included, that compare with one. A shift is this line less the other, so that a positive one is a higher binding energy. Its initial-state part is the change in the depth of the shell's Kohn–Sham level without a hole, and its final-state part is the rest, which is negative where the hole is better screened. Satellites, multiplets and vibrations are left out.", "method": "Plane-wave PAW DFT in VASP 6.6.1, in r²SCAN, HSE06 and PBEsol, all on that one structure, with a cutoff of 450 eV, real-space projectors, Gaussian smearing of 0.05 eV, the Γ point, and the Coulomb kernel cut off across the vacuum. The PAW files are Al_GW, O, Si_GW, C, H and N_GW. Each energy is the difference of two self-consistent total energies, with and without the hole (ΔSCF). The hole is spherical and has no spin, and the rest of the core is frozen. The runs have no spin. The electron leaves the slab. Our own classical correction turns the thin slab, with a hole in every cell, into a thick solid with one hole. It treats the hole as a charge in a layered dielectric (after Komsa and Pasquarello, Phys. Rev. Lett. 110, 095505, 2013), whose permittivity is the slab's own answer to a field in r²SCAN. With a hole the bands' fillings are held, with few or no empty bands, so VASP's warnings of too few bands and of their order are expected. The energy is minimised until a step gains under 3 meV, or for at most 16 steps (twice, if those still gain over 30), in PBEsol from the ground state's orbitals, and then in each other functional from the last one's. That aims at the state which grows out of the ground state, though where the hole pulls an empty level down, electrons can drift into it. Charges are Bader's, from critic2, and count the hole's own. They're only a rough guide to a shift, since a hole makes its atom's basin swell, and the border between two atoms of one element moves easily. So a species' gain of Bader electrons overstates what the hole draws from the slab, most of all where its atom is bonded to the surface. A bond here is a distance within about 0.4 Å of the sum of two covalent radii.", "scale": "The calculation gives only differences, so each functional is made to match one measured line of each element, which no shift depends on: Si 2p3/2 at 107.1 eV in SiH4 gas (our estimate from the 107.3 eV that Ozaki et al., 2016 give for Si 2p, which we take for the doublet's centre); N 1s at 405.52 eV in NH3 gas (as given by Jana and Herbert, 2023); C 1s at 290.84 eV in CH4 gas (as given by Wang and Chong, 2025); Al 2p3/2 at 72.7 eV from the Fermi level in aluminium (as given by Preobrajenski et al., 2021), with HSE06 made to match r²SCAN on AlCl3 gas instead; O 1s at 539.9 eV in H2O gas (as given by Ozaki et al., 2016). ", "known_errors": "Our lab check was on OH, water and small molecules on oxides, half of them on TiO₂. r²SCAN missed 14 measured shifts between two lines of one element in one sample by 0.30 eV on average, or 11% of their mean size (HSE06 by 0.31 eV and PBEsol by 0.29 eV), and by 1.1 at most, and had the right sign in 14 of the 14 of 0.2 eV or more. It missed 4 distances between lines of unlike elements by 0.34 eV on average, or 0.16% (HSE06 by 0.26 eV and PBEsol by 0.53 eV), and by 0.5 at most. That met our own marks. It had no case like this one, with such a species on this sort of substrate, so these values' errors may be larger. The scale of Al is set in a metallic crystal, and carries over to other materials less well. On such scales r²SCAN's binding energies of gases were off from measurements by -0.1 to +0.1 eV for Sn, -1.2 to -0.3 eV for Ti, -1.1 to -0.3 eV for Cr, +0.3 to +0.4 eV for Fe and +0.2 to +0.9 eV for Co (at most 0.3%), and no other element was tested. A distance between such a line and another element's has that error too, and shifts between like compounds should be surer. On the molecules by which we chose the PAW files, r²SCAN's shifts differed on average from those of all-electron PySCF, whose whole core relaxes, by 0.18 eV for Si (7%; 6 molecules; 0.11 eV in the final-state part alone), 0.04 eV for N (1%; 8 molecules; 0.02 eV in the final-state part alone), 0.05 eV for C (1%; 10 molecules; 0.03 eV in the final-state part alone), 0.15 eV for Al (6%; 6 molecules; 0.09 eV in the final-state part alone) and 0.03 eV for O (2%; 8 molecules; 0.05 eV in the final-state part alone). In tests on a few insulators and semiconductors, a line moved by 0.03 eV on average and 0.16 at most with the holes twice as far apart, at the same coverage (21 holes, in PBEsol); by 0.03 eV on average and 0.10 at most with a thicker slab (9 holes, in PBEsol); by 0.01 eV on average and 0.08 at most with a finer k-mesh (15 holes, in PBEsol); by 0.03 eV on average and 0.13 at most with a cutoff of 600 eV and exact projectors (9 holes, in r²SCAN). Between our thin slabs of one compound, the distance of the substrate's own lines from each other varies by up to about 0.4 eV (0.7 in SrTiO₃). No shift of a surface species from a free molecule was checked against measurements, and such a one also has the error of the face's vacuum level. The lines are for this coverage, and include the field of the species in the other cells. In three PBEsol tests outside metals, a quarter of the coverage moved a line by 0.14 to 0.37 eV, or 14 to 27% of the species' change to the vacuum level. A line also depends on its structure: bonds 0.02 Å shorter moved one molecule's Hf 4f by 0.22 eV.", "substrate": {"about": "Its own lines are of a hole on one atom near the clean slab's middle, which is only 3 Å under its outermost atoms, moved by their initial-state shifts to the mean of that element's atoms there.", "binding_energy_eV": {"Al 2p3/2": {"r²SCAN": 78.69, "HSE06": 78.57, "PBEsol": 78.47}, "O 1s": {"r²SCAN": 535.34, "HSE06": 535.24, "PBEsol": 535.46}}, "electronic_permittivity_in_the_slab's_middle_in_r²SCAN": 3.2, "change_of_the_vacuum_level_from_the_clean_face's_in_r²SCAN_eV": -0.76}, "lines": [{"line": "Si 2p3/2", "atom": "Si1", "which_is": "Si in SiMe3(NHSiMe3), bonded to N and 3 C", "atoms_like_it_with_itself": 2, "bond_lengths_ang": {"N": [1.84], "C": [1.85, 1.85, 1.87]}, "height_over_the_clean_face's_outermost_heavy_atom_ang": 3.3, "binding_energy_eV": {"r²SCAN": 106.28, "HSE06": 106.3, "PBEsol": 106.24}, "shifts": [{"from": "free SiMe3(NHSiMe3)'s Si bonded to N and 3 C", "eV": {"r²SCAN": 0.38, "HSE06": 0.39, "PBEsol": 0.35}, "initial-state_part_in_r²SCAN_eV": 1.2, "final-state_part_in_r²SCAN_eV": -0.82}], "in_r²SCAN": {"bader_charge_without_and_with_the_hole_e": [2.84, 2.0], "species'_gain_of_bader_electrons_with_the_hole": 0.08, "range_of_the_like_atoms'_initial-state_shifts_from_this_one_eV": [0.0, 0.17], "correction_for_the_hole's_images_already_included_eV": 2.68}}, {"line": "N 1s", "atom": "N2", "which_is": "N in SiMe3(NHSiMe3), bonded to H and 2 Si, and to Al of the surface", "atoms_like_it_with_itself": 1, "bond_lengths_ang": {"H": [1.03], "Si": [1.82, 1.84], "surface Al": [2.04]}, "height_over_the_clean_face's_outermost_heavy_atom_ang": 2.4, "binding_energy_eV": {"r²SCAN": 404.38, "HSE06": 404.42, "PBEsol": 404.41}, "shifts": [{"from": "free SiMe3(NHSiMe3)'s N bonded to H and 2 Si", "eV": {"r²SCAN": 1.27, "HSE06": 1.3, "PBEsol": 1.21}, "initial-state_part_in_r²SCAN_eV": 2.27, "final-state_part_in_r²SCAN_eV": -1.0}], "in_r²SCAN": {"bader_charge_without_and_with_the_hole_e": [-2.0, -1.59], "species'_gain_of_bader_electrons_with_the_hole": 0.12, "correction_for_the_hole's_images_already_included_eV": 2.61}}, {"line": "C 1s", "atom": "C3", "which_is": "C in SiMe3(NHSiMe3), bonded to 3 H and Si", "atoms_like_it_with_itself": 6, "bond_lengths_ang": {"H": [1.09, 1.09, 1.09], "Si": [1.85]}, "height_over_the_clean_face's_outermost_heavy_atom_ang": 2.5, "binding_energy_eV": {"r²SCAN": 289.26, "HSE06": 289.28, "PBEsol": 289.29}, "shifts": [{"from": "free SiMe3(NHSiMe3)'s C bonded to 3 H and Si", "eV": {"r²SCAN": -0.33, "HSE06": -0.32, "PBEsol": -0.35}, "initial-state_part_in_r²SCAN_eV": 0.65, "final-state_part_in_r²SCAN_eV": -0.98}], "in_r²SCAN": {"bader_charge_without_and_with_the_hole_e": [-0.82, -1.45], "species'_gain_of_bader_electrons_with_the_hole": 0.09, "range_of_the_like_atoms'_initial-state_shifts_from_this_one_eV": [-0.22, 0.36], "correction_for_the_hole's_images_already_included_eV": 2.6}}, {"line": "Al 2p3/2", "atom": "Al4", "which_is": "surface Al bonded to 3 O, and to N of the species", "atoms_like_it_with_itself": 1, "bond_lengths_ang": {"O": [1.73, 1.73, 1.73], "species N": [2.04]}, "height_over_the_clean_face's_outermost_heavy_atom_ang": 0.4, "binding_energy_eV": {"r²SCAN": 78.39, "HSE06": 78.32, "PBEsol": 78.27}, "shifts": [{"from": "the substrate's own line", "eV": {"r²SCAN": -0.31, "HSE06": -0.25, "PBEsol": -0.21}, "initial-state_part_in_r²SCAN_eV": -0.52, "final-state_part_in_r²SCAN_eV": 0.21}], "in_r²SCAN": {"bader_charge_without_and_with_the_hole_e": [2.47, 2.91], "correction_for_the_hole's_images_already_included_eV": 2.39}}], "agreement_of_the_functionals": {"shifts_whose_sign_they_agree_on": 4, "shifts_whose_sign_they_disagree_on": 0, "their_mean_span": "0.06 eV, or 11% of the shifts' mean size"}, "clean_face's_top_atoms'_binding_energies_in_r²SCAN_eV": ["Al bonded to 3 O, 0.0 Å deep: 79.04", "Al bonded to 6 O, 1.0 Å deep: 78.19", "Al bonded to 6 O, 1.3 Å deep: 78.65"], "structure": {"about": "In Å, with z along the outward normal. The atoms with lines are numbered, and the rest of the species and the slab's nearest atoms follow.", "cell_ang": [[12.576, 0.0, 0.0], [-6.288, 10.891, 0.0], [0.0, 0.0, 23.0]], "atoms": ["Si1 0.00 0.00 0.00", "N2 -1.11 -1.21 -0.83", "C3 -3.65 -2.92 -0.75", "Al4 -1.26 -0.97 -2.85", "C -0.48 1.71 -0.50", "H -1.52 1.92 -0.25", "H 0.14 2.43 0.05", "H -0.35 1.89 -1.57", "C -0.10 -0.06 1.87", "H -1.06 0.24 2.29", "H 0.64 0.68 2.20", "H 0.19 -1.02 2.30", "C 1.73 -0.50 -0.42", "H 1.96 -0.45 -1.49", "H 1.92 -1.53 -0.09", "H 2.44 0.14 0.11", "Si -2.61 -1.65 0.12", "C -2.13 -2.46 1.74", "C -3.57 -0.07 0.31", "H -4.16 -2.43 -1.58", "H -4.38 -3.29 -0.03", "H -3.05 -3.75 -1.12", "H -1.24 -3.09 1.64", "H -1.95 -1.77 2.57", "H -2.95 -3.13 2.04", "H -4.57 -0.30 0.69", "H -3.68 0.41 -0.67", "H -3.11 0.64 0.99", "H -0.55 -2.07 -0.90", "O 0.27 -1.54 -3.41", "O -1.53 0.65 -3.40", "O -2.53 -2.00 -3.42", "O -5.13 -2.42 -3.44", "O 2.94 -0.86 -3.43", "O -0.59 3.11 -3.42", "O 1.03 1.08 -3.40", "Al -4.85 -4.08 -3.23", "O -3.27 -4.65 -3.43", "O -4.18 -0.01 -3.39", "Al 1.39 -0.45 -4.28", "Al -0.38 1.60 -4.55", "Al -2.15 -3.52 -4.27", "Al -3.03 1.08 -4.25", "Al 3.23 -2.52 -3.33", "O -0.65 -3.96 -3.38", "Al -2.17 3.70 -3.31", "Al -3.93 -1.48 -4.56", "O -1.04 -2.60 -5.57", "O -2.79 -0.33 -5.57", "O 0.05 0.04 -5.58", "Al 0.51 -3.01 -4.54", "Al 2.33 2.15 -3.38", "O 3.91 1.55 -3.41"]}, "run_times": ["the ground state of a slab in VASP, in PBEsol and then r²SCAN and then HSE06, with its answer to a field (168 atoms): 1,306 s on 16 vCPUs (Intel Xeon).", "a core hole of a slab in VASP, in PBEsol and then r²SCAN and then HSE06, 4 runs (168 atoms): 809 to 1,347 s each on 16 vCPUs (AMD EPYC)."]}